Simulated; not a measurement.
{"formula": "AgBrCl2", "space_group": "R-3m", "property": "electric field gradients and quadrupole couplings", "method": {"name": "r²SCAN+rVV10", "program": "dft", "known_error": "In our tests on 74 crystals, 83 quadrupole couplings of various elements lay typically 10% from the measured ones, and within 25% four times in five, though small ones can be far off."}, "notes": ["The gradients are for atoms at rest. Vzz is the tensor's principal value of largest size. A coupling is the size of eQVzz/h, for the isotope's tabulated quadrupole moment Q (Stone, IAEA, INDC(NDS)-0833, 2021)."], "caution": "The crystal's structure or ground state is in some doubt; see the notes after the results.", "structure": {"cell": {"a": 3.995, "c": 23.058}, "sites": [["Ag", "3a", 0, 0, 0], ["Br", "3b", 0, 0, 0.5], ["Cl", "6c", 0, 0, 0.3951]], "relaxed_in": "r²SCAN+rVV10", "starting_structure": "a calculated one from the Open Quantum Materials Database"}, "values": {"sites": {"Ag": {"Vzz_1e21_V_per_m2": -0.23, "asymmetry": 0.0}, "Br": {"Vzz_1e21_V_per_m2": 130, "asymmetry": 0.0, "isotope": "79Br", "quadrupole_coupling_size_MHz": 970, "highest_NQR_line_MHz": 485}, "Cl": {"Vzz_1e21_V_per_m2": 20.7, "asymmetry": 0.0, "Vzz_axis": "along c (towards a neighbouring Br)", "isotope": "35Cl", "quadrupole_coupling_size_MHz": 40.9, "highest_NQR_line_MHz": 20.5}}}, "ground_state": {"method": "r²SCAN+rVV10", "program": "dft", "energy_above_hull_meV_per_atom": 60, "magnetic_order": "none"}, "notes_on_the_results": {"notes": ["By Löwdin's projections, Cl's p orbital along the axis of Vzz holds 1.54 electrons, and the two across it 1.91 each on average. These counts move charge from anions to cations, so they compare only between sites with like neighbours, and to about 0.03 electron. In our tests such counts followed large changes of a gradient, but not always those of about 10%.", "The remaining notes are on the crystal's structure and ground state.", "At its size, the gap in r²SCAN+rVV10 is typically 20 to 40% too narrow, by our tests, and can be under half the real one."]}, "run_times": {"this_property": ["r²SCAN+rVV10 single point with electric field gradients (4 atoms, 432 k-points): 12 s on 4 vCPUs (Intel Xeon).", "r²SCAN+rVV10 single point (4 atoms, 432 k-points): 11 s on 4 vCPUs (Intel Xeon).", "Together these used 92 vCPU-seconds."]}}